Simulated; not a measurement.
{"formula": "RuSbS", "space_group": "P2_1/c", "property": "point defect", "of": {"defect": "N on S's site"}, "method": {"name": "r²SCAN supercell at one k-point, searched from several starting structures in PBEsol, corrected for its size, and set against HSE06's band edges", "program": "VASP 6.6.1, with our DFT code for the band edges and the permittivity, and pydefect 0.10.1 for the correction", "known_error": "Twenty-four acceptors' levels were 0.26 eV from measured ones on average, and mostly too deep; formation energies were 0.5 eV off for Schottky and Frenkel pairs, nearly all in halides, and a like calculation of neutral oxygen vacancies was 0.8 eV off."}, "notes": ["Charges from +1 to −1 were calculated, in a supercell of 72 atoms whose images lie 11.7 Å apart. There, at one mean-value k-point, away from Γ, VASP relaxed nine defect structures with PBEsol, and then, with r²SCAN, the best at each charge that the defect held. A relaxation stops, often at its first step in the second functional, once it is predicted to gain under 4 meV more in the first or 8 meV in the second, and that gain is counted. One that runs out of steps may have up to 50 meV left. The size correction (after Kumagai and Oba) uses a static permittivity of 26 to 28 by axis.", "This method has missed carriers that trap themselves on low-spin Co in its oxides, so it may miss one on Ru here, and a level near a band edge may in truth be deeper.", "N₂ is taken as no richer than at 1000 K and 1 bar, and all else is at 0 K."], "caution": "Some of these results are doubtful; see the notes after them.", "values": {"host_band_gap_eV": 1.54, "stable_charges": [1, 0, -1], "transition_levels": [{"charges": "+1/0", "above_valence_band_eV": null, "below_conduction_band_eV": null}, {"charges": "0/-1", "above_valence_band_eV": null, "below_conduction_band_eV": null}], "formation_energy_with_fermi_level_at_valence_band_top_eV": {"+1": 2.68, "0": null, "-1": 3.68}, "formation_energy_with_fermi_level_in_mid_gap_eV": 2.91, "growth_for_these_energies": {"favours_the_defect": "most", "chemical_potentials_from_elements_at_0_K_eV": {"N": -1.03, "S": -1.18}, "in_equilibrium_with": ["N₂ gas at 1000 K and 1 bar", "elemental Ru", "solid RuSb₂ from the Materials Project"]}, "unpaired_electrons": {"+1": 0, "0": 1, "-1": 0}}, "structure": {"cell": {"a": 6.221, "b": 6.158, "c": 6.232, "beta": 111.59}, "sites": [["Ru", "4e", 0.204, 0.0124, 0.1974], ["Sb", "4e", 0.3506, 0.6287, 0.1291], ["S", "4e", 0.1471, 0.1321, 0.8204]], "relaxed_in": "r²SCAN", "starting_structure": "a calculated one from the Materials Project"}, "ground_state": {"method": "r²SCAN", "program": "our DFT code", "energy_above_hull_meV_per_atom": 0, "magnetic_order": "none"}, "repeats": [{"of": "the study of a defect", "report": ["Where the record gives no value, any figure that this repeat has for it isn't a value either.", "With r²SCAN, our DFT code recomputed the charge states that are stable or nearly so, on VASP's structures, with its own PAW files and elemental energies. The conditions of growth, the permittivity and HSE06's shift of the band edges weren't recomputed. Our DFT code's orbitals weren't examined, so VASP's runs decide which states count, and which of them move with a band edge. VASP's values are in brackets. Counting from the valence-band top, it has (+1/0) at 0.48 eV (0.47 eV); (0/−1) at 0.54 eV (0.53 eV). The defect's formation energy in mid-gap is 3.04 eV (2.91 eV).", "The repeat doesn't remove any doubt that the notes give."], "run_times": {"this_calculation": ["Our DFT code, r²SCAN single point, 4 runs (72 atoms, 1 k-point): from 51 s (charged cell) to 2.9 min (spin-polarised) on 4 vCPUs (Intel Xeon), summing to 6.3 min.", "pydefect, finite-size charge corrections, 2 runs: 2 to 3 s each on 4 vCPUs (AMD EPYC).", "Our DFT code, r²SCAN single point with band energies (12 atoms, 96 k-points, bands at 26 k-points): 31 s on 4 vCPUs (Intel Xeon).", "Together these used 28 vCPU-minutes."]}}], "notes_on_the_results": {"notes": ["Aligned by the mean electrostatic potential, HSE06's valence-band top lies 0.35 eV below r²SCAN's, and its conduction-band bottom 0.14 eV above r²SCAN's, whose gap is 1.05 eV with the supercell's settings. These values leave out spin–orbit coupling, which hardly changes the ground state's gap. Unless it is said below, a deep level stays put while those edges move, so its depth changes by that edge's shift.", "At a charge of −1, it has 3 Ru at 2.13 to 2.46 Å and 1 Sb at 2.23 Å, where S had 3 Ru at 2.32 to 2.39 Å and 1 Sb at 2.59 Å. At a charge of 0, with one unpaired electron and 54% of the atoms' spin on one Ru and one N, it has 2 Ru at 2.05 to 2.08 Å and 1 Sb at 2.24 Å, where S had 3 Ru at 2.32 to 2.39 Å and 1 Sb at 2.59 Å (of which 1 Ru is now 2.79 Å away), and lies 0.4 Å off the site. At a charge of +1, it has 2 Ru at 1.93 to 2.01 Å and 1 Sb at 2.24 Å, where S had 3 Ru at 2.32 to 2.39 Å and 1 Sb at 2.59 Å (of which 1 Ru is now 3.10 Å away), and lies 0.6 Å off the site.", "At a charge of 0 the defect can capture an electron from the conduction-band bottom, which frees 1.01 eV. Its luminescence isn't settled, since its level (0/−1) turns on whether one of its orbitals moves with a band edge, which is in doubt, so these numbers are only for information. The atoms then move, by 1.8 amu^½ Å in mass-weighted distance, and give 0.25 eV to phonons, so the emission peaks at 0.75 eV. Of that relaxation, 0.03 eV is the correction for the cell's size, mostly for the ions' polarisation beyond it. The motion and its forces are only those within the cell. By the forces that set off that motion, the phonons' mean energy is 47 meV, and so the Huang–Rhys factor is 5.4. That makes the band 0.26 eV wide at half its height in the cold, and 0.30 eV at 300 K. The two states' parabolas cross 0.56 eV up, which is the classical barrier to capture without light. Any error in HSE06's gap passes into these energies.", "These numbers aren't settled, and are only for information. With the Fermi level at the valence-band top, the formation energy came out at 3.15 eV at a charge of 0. Counted from the valence-band top, the runs put the level (+1/0) at 0.47 eV and the level (0/−1) at 0.53 eV.", "The energy at a charge of 0 and the levels beside it aren't settled, since they turn on whether one of its orbitals shifts with a band edge from r²SCAN to HSE06. Only the nearest neighbours are listed, so longer bonds may be left out.", "The remaining notes are on the crystal's structure and ground state.", "Without spin–orbit coupling, a narrow gap in r²SCAN of a compound of Sb, Te, Hg or Tl can be too wide as well as too narrow."]}, "run_times": {"this_property": ["Our DFT code, r²SCAN single point (12 atoms, 40 k-points): 8 s on 4 vCPUs (Intel Xeon).", "Our DFT code, HSE06 single point with band energies (12 atoms, 72 k-points, bands at 6 k-points): 2.6 min on 16 vCPUs (Intel Xeon).", "Our DFT code, r²SCAN single point with band energies (12 atoms, 96 k-points, bands at 4 k-points): 9 s on 4 vCPUs (Intel Xeon).", "Our DFT code, r²SCAN DFPT Γ-point phonons, permittivity and Born charges with their ground state (12 atoms, 5×5×5 k-mesh, further k-points of its own for the field's response): 84 s on 16 vCPUs (AMD EPYC).", "pydefect, finite-size charge corrections, 10 runs: 2 to 3 s each on 4 vCPUs, summing to 23 s.", "Its runs, timed or not, include those on the perfect crystal, and any on an element, but not those behind its hull of competing phases."]}}